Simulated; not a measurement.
{"title": "The resistivity that dilute N adds to Ir", "method": "Plane-wave PAW DFT in our DFT code, at 570 eV with a Fermi–Dirac smearing of 0.1 eV. In a small cell of 64 sites, r²SCAN relaxed each defect from one or more shaken starts with no symmetry, and the lowest end was searched for lower electronic and magnetic states in each functional but LAK, which is run without spin, and only where r²SCAN finds no moment. A moment that gains under 0.01 eV is dropped. That form, and up to two within 0.2 eV of it, were then relaxed with their symmetry held in a large cell of 216 sites at the crystal's own lattice, which chose between them. The resistivity is that of a lone defect in the infinite metal, to all orders in the large cell's self-consistent potential (on 3×3×3 k-points), and is averaged over its equivalent sites and orientations. One at.% is one defect for each 100 of the crystal's atoms. PBEsol, RPBE and LAK take the same structure, scaled to their own volume of the crystal. It's the cold, dilute limit, with no phonons, clusters or Kondo effect, and with no spin–orbit coupling unless that is named.", "our tests": "In our r²SCAN tests on about ten symmetric defects in six good metals, a denser mesh or a smearing of 0.04 eV changed the resistivity by at most 2%, and a cell of half the size by at most 4% (or 5% for one very weak scatterer). On 28 impurities' places, about twice as many fresh starts of the same kinds found nothing lower by more than about 0.01 eV, but other kinds of start often did. The functionals' spread is no bound on the error. Every guest between the sites also had a separate search, which began with it in a host atom's place. That found a lower form for about one in twelve, all in compounds, and their records give that form or tell of it. About half of all the guests between the sites also had a wider search in VASP, which led to a form lower than ours for about 4% of them, so some of the rest probably have one too. Where H, B, C, N, O, F, P, S, Cl or Ar stands for a host atom, it was also searched from farther off that site. That found a lower form or pair at about one site in five, as their records say. Other guests had that search only in a few roomy hosts. About 600 of the searched sites also had a wider search in VASP, which led to a still lower form or pair at about 4% of them, so some of the rest probably have one too.", "lab check": "This method passed its lab check on elemental metals. The main method differed from the measured residual resistivities of 67 solutes and vacancies, in 12 elemental metals, by 30% on average, where our limit for passing is 35%. The 6 vacancies were off by a factor of 1.6 on average (5 too high), and the 12 solutes in cobalt by a factor of 1.6 on average (11 too low). The worst was a magnetic solute, too low by a factor of 4.9 in r²SCAN, but within a quarter in three other functionals. The main method differed from 6 less certain values, among them Ru's only two, by a factor of 2.3 on average. We found no measurement for Rh, Ir or a compound.", "host": {"formula": "Ir", "structure": "fcc", "space group": "Fm-3m (225)", "a, b and c in r²SCAN, Å": [3.846, 3.846, 3.846]}, "defects": [{"defect": "N between the sites", "the added resistivity in the dilute limit, in µΩ·cm per at.%, as a mean over directions": {"r²SCAN": 3.87, "PBEsol": 3.82, "RPBE": 3.87, "LAK": 4.0}, "the methods' range, as % of their mean": 5, "that resistivity from the small cell, in r²SCAN": {"relaxed": 3.71, "relaxed, with spin–orbit coupling": 4.23}, "the relaxed defect, in r²SCAN": {"nearest atoms' distances from it, Å (and those of their sites in the perfect crystal)": ["4 Ir at 1.90 (1.67)"], "largest move of a host atom, Å": 0.24, "swelling of the crystal at a fixed number of sites, Å³, from the stress": 11.1, "Bader charge, e": -0.93}, "search": {"starts": 3, "of which ended in this form": 2, "next lowest ends, in r²SCAN": [{"eV higher, in the small cell": 1.13, "nearest atoms": {"Ir": 6}, "shortest distance, Å": 2.04}]}}, {"defect": "N bound to a vacancy on the Ir site", "the added resistivity in the dilute limit, in µΩ·cm per at.%, as a mean over directions": {"r²SCAN": 4.84, "PBEsol": 4.77, "RPBE": 4.8, "LAK": 5.03}, "the methods' range, as % of their mean": 5, "that resistivity from the small cell, in r²SCAN": {"relaxed": 5.62, "with the host's atoms left on their sites": 5.08, "relaxed, with spin–orbit coupling": 6.32}, "the relaxed defect, in r²SCAN": {"nearest atoms' distances from it, Å (and those of their sites in the perfect crystal)": ["3 Ir at 1.96 (1.96)"], "largest move of a host atom, Å": 0.06, "distance from the site's middle, Å": 1.05, "swelling of the crystal at a fixed number of sites, Å³, from the stress": -0.4, "Bader charge, e": -0.76}, "search": {"starts": 5, "of which ended in this form": 2, "next lowest ends, in r²SCAN": [{"eV higher, in the small cell": 0.56, "nearest atoms": {"Ir": 4}, "shortest distance, Å": 2.1}]}, "doubts": ["Some of these results are doubtful; see the notes after them."], "notes_on_the_results": {"doubts": ["The small cell's value is 16% higher, so the large one's may not have converged."]}}], "where it sits": {"about": "Each place's energy over the lowest one's, in eV, with any host atom that it replaces returned to the crystal. Vibrations are left out, and this doesn't say how much dissolves.", "between the sites": {"r²SCAN": 0.0, "PBEsol": 0.0, "RPBE": 0.0}, "bound to a vacancy on the Ir site": {"r²SCAN": 0.83, "PBEsol": 0.87, "RPBE": 0.74}}, "series": ["The resistivity of N between the sites in conductors for wiring", "The resistivity of foreign atoms between the sites of Ir", "The resistivity of N in place of an atom in conductors for wiring", "The resistivity of foreign atoms on the Ir site of Ir"], "structures, in r²SCAN": {"crystal": {"primitive vectors, Å": [[0.0, 1.9228, 1.9228], [1.9228, 0.0, 1.9228], [1.9228, 1.9228, 0.0]], "atoms, Å": ["Ir 0 0 0"], "supercell, in primitive vectors": [[6, 0, 0], [0, 6, 0], [0, 0, 6]]}, "N between the sites": {"place in the crystal, Å": [0.961, 0.961, 0.961], "nearest atoms, from there": ["N 0 0 0", "Ir -1.099 -1.099 -1.099", "Ir 1.099 1.099 -1.099", "Ir 1.099 -1.099 1.099", "Ir -1.099 1.099 1.099", "Ir 2.896 0.965 0.965", "Ir -0.965 -2.896 0.965", "Ir -0.965 0.965 -2.896", "Ir 0.965 2.896 0.965", "Ir -2.896 -0.965 0.965", "Ir 0.965 0.965 2.896", "Ir -0.965 -0.965 2.896", "Ir -2.896 0.965 -0.965", "Ir -0.965 2.896 -0.965", "Ir 0.965 -0.965 -2.896", "Ir 0.965 -2.896 -0.965", "Ir 2.896 -0.965 -0.965"]}, "N bound to a vacancy on the Ir site": {"place in the crystal, Å": [0.0, 0.0, 0.0], "nearest atoms, from there": ["N 0.609 0.609 0.609", "Ir -1.899 -1.899 0", "Ir -1.899 0 -1.899", "Ir 0 -1.899 -1.899", "Ir 1.915 1.915 -0.055", "Ir 1.915 -0.055 1.915", "Ir -0.055 1.915 1.915", "Ir -0.018 -1.943 1.919", "Ir -0.018 1.919 -1.943", "Ir -1.943 -0.018 1.919", "Ir -1.943 1.919 -0.018", "Ir 1.919 -0.018 -1.943", "Ir 1.919 -1.943 -0.018", "Ir -3.822 -0.004 -0.004", "Ir -0.004 -3.822 -0.004", "Ir -0.004 -0.004 -3.822", "Ir -0.018 -0.018 3.842", "Ir -0.018 3.842 -0.018", "Ir 3.842 -0.018 -0.018"]}}, "run_times": ["r²SCAN relaxation of the perfect crystal in our DFT code (1 atoms): 4 s on 8 vCPUs (AMD EPYC).", "r²SCAN relaxations from several starts, without symmetry, in our DFT code, 2 runs (64 to 65 atoms): 717 to 985 s each on 16 vCPUs (AMD EPYC).", "r²SCAN search for lower electronic states in our DFT code, 2 runs (64 to 65 atoms): 622 to 765 s each on 16 vCPUs (AMD EPYC).", "PBEsol stresses of the perfect crystal, for its volume, in our DFT code (1 atoms): 7 s on 8 vCPUs (AMD EPYC).", "PBEsol search for lower electronic states in our DFT code, 2 runs (64 to 65 atoms): 364 to 418 s each on 16 vCPUs (AMD EPYC).", "RPBE stresses of the perfect crystal, for its volume, in our DFT code (1 atoms): 7 s on 8 vCPUs (AMD EPYC).", "RPBE search for lower electronic states in our DFT code, 2 runs (64 to 65 atoms): 325 to 398 s each on 16 vCPUs (AMD EPYC).", "r²SCAN relaxation in our DFT code, 2 runs (216 to 217 atoms): 192 to 656 s each on 16 vCPUs (AMD EPYC).", "r²SCAN residual resistivity in our DFT code, 4 runs (64 to 217 atoms): 46 to 375 s each on 16 vCPUs (AMD EPYC).", "PBEsol residual resistivity in our DFT code (217 atoms): 372 s on 16 vCPUs (AMD EPYC).", "RPBE residual resistivity in our DFT code, 2 runs (216 to 217 atoms): 315 to 436 s each on 16 vCPUs (AMD EPYC).", "LAK stresses of the perfect crystal, for its volume, in our DFT code (1 atoms): 8 s on 8 vCPUs (AMD EPYC).", "LAK residual resistivity in our DFT code (217 atoms): 370 s on 16 vCPUs (AMD EPYC).", "r²SCAN+SOC residual resistivity in our DFT code, 2 runs (64 to 65 atoms): 362 to 437 s each on 16 vCPUs (AMD EPYC).", "r²SCAN single point on the perfect supercell in our DFT code, 2 runs (64 to 216 atoms): 8 to 32 s each on 16 vCPUs (AMD EPYC).", "PBEsol single point on the perfect supercell in our DFT code (216 atoms): 30 s on 16 vCPUs (AMD EPYC).", "RPBE single point on the perfect supercell in our DFT code (216 atoms): 29 s on 16 vCPUs (AMD EPYC).", "r²SCAN stresses of the perfect crystal, for its volume, in our DFT code (1 atoms): 6 s on 8 vCPUs (AMD EPYC).", "r²SCAN residual resistivity in our DFT code, in which at least one calculation stopped for want of memory: 438 s on 16 vCPUs (AMD EPYC).", "r²SCAN residual resistivity in our DFT code (216 atoms): 30 s on one H200.", "PBEsol residual resistivity in our DFT code, in which at least one calculation stopped for want of memory: 382 s on 16 vCPUs (AMD EPYC).", "PBEsol residual resistivity in our DFT code (216 atoms): 29 s on one H200.", "LAK residual resistivity in our DFT code, in which at least one calculation stopped for want of memory: 272 s on 16 vCPUs (AMD EPYC).", "LAK residual resistivity in our DFT code (216 atoms): 36 s on one H200."]}